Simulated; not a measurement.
{"formula": "ZrP2O7", "space_group": "Pnnm", "property": "doping limits", "method": {"name": "r²SCAN supercells of the charged native defects, at one k-point, corrected for their size, and set against HSE06's band edges", "program": "VASP 6.6.1, with our DFT code for the band edges and the permittivity, and pydefect 0.10.1 for the correction", "known_error": "Where two crystals' limits differed by 0.75 eV or more, the one with the lower value had reached the higher measured carrier density in 26 of 26 p-type pairs, mostly against three oxides, and 36 of 47 n-type ones, and in wide gaps the limits can be too hopeful by 0.7 eV or more."}, "notes": ["The limits are from vacancies of Zr, P and O; the vacancy of a whole P₂O₇ ion; interstitial Zr, P and O; the antisites O on Zr, O on P, Zr on O, P on O, P on Zr and Zr on P. Net charges are in brackets, with any spin. With its electrons paired, each is taken at its usual charges, or, if it has none, at growing charges of both signs, up to one that is too great for it, and beyond 4 only as far as its ions' full charges lead. Unpaired electrons are tried where one of those states has a level for them. A listed state needn't be the defect's stable one anywhere in the gap, and at a high charge may include carriers that the host traps beside it. No molecular ion was calculated as an interstitial. The supercell has 80 atoms, and its images lie 10.9 Å apart. There, at one mean-value k-point, away from Γ, VASP relaxed 118 defect structures with PBEsol, and then, with r²SCAN, each defect's best at each charge that it held. A relaxation stops, often at its first step in the second functional, once it is predicted to gain under 4 meV more in the first or 8 meV in the second, and that gain is counted. One that runs out of steps may have up to 50 meV left. The size correction (after Kumagai and Oba) uses a static permittivity of 7.8 to 8.3 by axis.", "A limit is the Fermi level at which the first of these native defects costs nothing, and says nothing of whether a dopant dissolves or is shallow.", "Aligned by the mean electrostatic potential, HSE06's valence-band top lies 0.82 eV below r²SCAN's, and its conduction-band bottom 0.35 eV above r²SCAN's, whose gap is 4.90 eV with the supercell's settings. HSE06 can make a gap this wide too narrow, and both limits too hopeful. In our tests the limits were up to 0.7 eV too hopeful in main-group oxides and nitrides, and the gaps fell shortest in salts, while those of titanates and a tantalate were about right. The chemical potentials are bounded by the crystal's competing phases, calculated in our DFT code with r²SCAN at 0 K, and by O₂ at 1000 K and 1 bar, with free energies from CODATA and the NIST-JANAF tables. Any lower form of its own formula is ignored.", "The remaining notes are on the crystal's structure and ground state.", "A real form can lie above another if it is made at high pressure or temperature. DFT can also misrank two forms, as r²SCAN puts rutile above anatase, and hcp Co above bcc.", "The gap in r²SCAN is typically 20 to 30% too narrow, by our tests."], "caution": "Some of these results are doubtful; see the notes after them.", "structure": {"cell": {"a": 6.797, "b": 8.482, "c": 5.442}, "sites": [["Zr", "2a", 0, 0, 0], ["P", "4g", 0.1889, 0.3932, 0], ["O", "2c", 0, 0.5, 0], ["O", "4g", 0.1189, 0.2242, 0], ["O", "8h", 0.198, 0.933, 0.2691]], "relaxed_in": "r²SCAN", "starting_structure": "a measured one from the Crystallography Open Database"}, "values": {"host_band_gap_eV": 6.07, "p_type_limit_above_valence_band_eV": 0.37, "n_type_limit_below_conduction_band_eV": null, "growth_for_these_limits": "the best for each doping", "are_only_lower_bounds": true}, "ground_state": {"method": "r²SCAN", "program": "our DFT code", "energy_above_hull_meV_per_atom": 19, "magnetic_order": "none"}, "notes_on_the_results": {"notes": ["The perfect crystal gains by a distortion that a defect or a carrier set off in another calculation, so it is probably unstable at 0 K, and these numbers are for the undistorted form.", "p-type limit: 0.37 eV, counted from the valence-band top into the gap. With the Fermi level there, interstitial Zr (4+) costs nothing. This is in the growth that favours p-type doping most, with chemical potentials, counted from the elements at 0 K, of −10.78 eV for Zr, −4.96 eV for P and −1.10 eV for O, in equilibrium with O₂ gas at 1000 K and 1 bar and solid ZrP₄O₁₂ from the Materials Project.", "In that growth, with the Fermi level at the valence-band top, the formation energies, in the order in which the donors would pin it, are −1.47 eV for interstitial Zr (4+), −0.56 eV for the O vacancy (2+), −0.69 eV for the P₂O₇ vacancy (4+), 0.02 eV for interstitial P (3+), 1.04 eV for Zr on O (6+), 1.23 eV for Zr on O (5+, spin 1/2), 0.85 eV for interstitial Zr (3+, spin 1/2), 1.48 eV for Zr on O (4+), 2.70 eV for P on O (3+), 2.26 eV for interstitial P (2+, spin 1/2), 3.64 eV for Zr on O (3+, spin 1/2), 1.23 eV for the O vacancy (+, spin 1/2), 3.96 eV for the P₂O₇ vacancy (3+, spin 1/2), 1.80 eV for P on Zr (+), 5.75 eV for P on O (2+, spin 1/2), 7.05 eV for Zr on O (2+), 7.64 eV for O on P (2+, spin 3/2), 8.51 eV for O on Zr (2+, spin 2), 7.28 eV for P on O (+), 8.78 eV for O on P (+), 9.33 eV for O on Zr (+, spin 3/2) and 11.00 eV for Zr on O (+, spin 1/2). For a lower form of O on Zr (2+, spin 2) and P on O (5+) there is only a rough estimate from PBEsol, by which each would pin the Fermi level later. Interstitial Zr (4+) has 7 O at 2.15 to 2.40 Å, and 2 O atoms have moved 0.6 to 0.8 Å towards it.", "n-type limit: not settled, since a calculation gave no energy for interstitial O (2−) and the whole cell rearranged around the P vacancy (5−) and O on Zr (6−), which might pin first. The structures that did settle put it at −0.13 eV or more, counted from the conduction-band bottom into the gap. Only with the Fermi level at that value would the Zr vacancy (4−) and P on O (3−) cost nothing. This is with chemical potentials, counted from the elements at 0 K, of −5.38 eV for Zr, −0.35 eV for P and −3.19 eV for O, in equilibrium with solid Zr₂O(PO₄)₂ from the Materials Project.", "In that growth, with the Fermi level at the conduction-band bottom, the formation energies, in the order in which the acceptors would pin it, are 0.53 eV for the Zr vacancy (4−), 0.40 eV for P on O (3−), 0.51 eV for P on O (2−, spin 1/2), 0.37 eV for P on O (−), 0.43 eV for Zr on P (−), 3.22 eV for the Zr vacancy (3−, spin 1/2), 5.44 eV for O on Zr (4−), 5.23 eV for Zr on O (3−, spin 1/2), 7.80 eV for O on P (3−), 6.95 eV for Zr on O (2−), 9.83 eV for O on P (2−, spin 1/2), 10.05 eV for O on Zr (2−), 7.16 eV for Zr on O (−, spin 1/2), 13.63 eV for O on Zr (−, spin 1/2) and 13.76 eV for O on P (−). Where a defect costs more at a greater charge, by these energies it never takes that charge with the Fermi level in the gap. For a lower form of O on Zr (2−), O on Zr (3−), O on P (5−), O on P (7−) and Zr on O (4−) there is only a rough estimate from PBEsol, by which each would pin the Fermi level later. Around the Zr vacancy (4−), its 6 nearest O (at first 2.07 Å away) move about 0.45 Å outwards.", "Interstitial P (5+), interstitial P (4+), O on Zr (4+), O on Zr (3+), O on P (3+), P on O (7+) and P on O (6+) are left out, since each doesn't hold that charge here, and takes electrons from the valence band or from distant atoms. Whether a defect holds a charge was tested only in PBEsol or r²SCAN, so a state that is left out might be held with the Fermi level between r²SCAN's band edge and HSE06's. The p-type limit lies beyond r²SCAN's own band edge, so such a state could pin the Fermi level sooner. One of the runs for each of O on P (3+) and O on Zr (6−) gave no usable energy, so a cheaper form may have been missed.", "A self-trapped hole in the perfect crystal, which isn't counted here, costs nothing with the Fermi level 0.89 eV above the valence-band top, so by this method it pins the Fermi level there first.", "The remaining notes are on the crystal's structure and ground state.", "Its volume ends 6% larger than in the measured structure from which it began, which is beyond the usual error.", "The crystal lies 19 meV per atom above another structure of this formula, one built by analogy with a form of HfP₂O₇, in space group P2_1/c."]}, "run_times": {"this_property": ["Our DFT code, r²SCAN single point (20 atoms, 36 k-points): 9 s on 4 vCPUs (Intel Xeon).", "Our DFT code, HSE06 single point with band energies (20 atoms, 24 k-points, bands at 3 k-points): 65 s on 16 vCPUs (Intel Xeon).", "Our DFT code, r²SCAN single point with band energies (20 atoms, 90 k-points, bands at 4 k-points): 20 s on 4 vCPUs (Intel Xeon).", "Our DFT code, r²SCAN DFPT Γ-point phonons, permittivity and Born charges with their ground state (20 atoms, 36 k-points, further k-points of its own for the field's response): 35 s on 16 vCPUs (AMD EPYC).", "pydefect, finite-size charge corrections, 157 runs: 1 to 4 s each on 4 vCPUs, summing to 6.7 min.", "Its runs, timed or not, include those on the perfect crystal, and any on an element, but not those behind its hull of competing phases."]}}